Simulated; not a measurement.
{"material": "P-3m1 PtSe₂(0001) on I-42d ZnSiAs₂(110)", "family": "metals on semiconductors and insulators", "design": {"substrate": "ZnSiAs2", "film": "PtSe2", "fit": 1}, "method": "One abrupt interface between two stoichiometric slabs in vacuum, at 0 K, with the film strained to the substrate. Indices are on the axes of each space group's standard setting. Each crystal was relaxed beforehand in r²SCAN+rVV10 in VASP. The learned potential PET-MAD ranked its faces and endings, and with D3 chose the arrangement, and but for magnetic metals and some other magnets set the film's thinning and inner displacements and each slab's far face, which DFT holds as they are. r²SCAN+rVV10 in our DFT code (PAW, 480 eV, dipole correction) relaxed up to 6 Å on each side of the interface, and the same atoms of each slab alone, for up to three pairs of endings. The values are those of the pair with the highest work of separation less the cost of its two cuts, which is the potential's less what the bare slabs gain in DFT. Band edges are those of the unstrained bulk crystals in HSE06, plus any spin–orbit shift from r²SCAN in VASP, lined up by the atoms' potentials in each slab's middle, and followed to the interface along any field there.", "check_against_measurements": {"summary": "The barriers were compared with published measurements on 249 pairs, whatever face was measured and with a pair's two barriers related by its measured gap, and were 0.45 eV off for electrons and 0.53 for holes (root mean square), with the largest misses on wide gaps. Their differences between two substrates under one metal beat predicting none, though for electrons only narrowly without the gaps of over 5 eV, but those between two metals on one substrate didn't: they were 0.44 eV off against 0.38, though 70% of those measured at 0.2 eV or more had the right sign. The works were compared with those of 62 pairs, mostly from liquid drops on ceramics or glass and then raised by 28% (the median by which the solid metals' calculated surface energies exceed their liquids' measured surface tensions), and were 0.76 J/m² too high on average, most of all on nitrides, SiC and diamond, and their differences were worse than predicting none (1.04 against 0.54 J/m²). The dipole is unchecked. Where two metals' barriers were calculated to differ by 0.65 eV or more, the measured difference was typically a third of that, so a ranking of metals is the calculation's, and may not hold in real contacts. The 25 electron barriers that were calculated at 0.6 eV or less, with 1.5 eV or more for holes, were 0.5 eV too low on average. About a fifth of the library was added after this comparison: most of its magnets, ordered alloys and semimetals, every crystal of over 24 atoms, and those with Pr, Nd or a noble gas. Eleven electron barriers with those metals, seven of them Cr's, were then 0.77 eV off, or 0.43 without Cr on BN, which was 2.2 eV too low. Three more were stopped unfinished.", "properties": {"electron barrier": {"bar": "missed, with an error in a change of substrate of 0.63 eV, against a bar of 0.40 and 1.31 for predicting no change", "least_change_taken_as_resolved": "0.65 eV"}, "hole barrier": {"bar": "missed, with an error in a change of substrate of 0.80 eV, against a bar of 0.40 and 1.71 for predicting no change", "least_change_taken_as_resolved": "0.8 eV"}}, "failed": {"a barrier's change between two metals on one substrate": "an error of 0.44 eV, against a bar of 0.40 and 0.38 for predicting no change", "work of separation": "an error in a change of 1.04 J/m², against a bar of 0.45 and 0.54 for predicting no change"}}, "known_limit": "Against measurements of liquid metals on crystals with a gap, this method's works of separation did worse than predicting no change. They are those of ideal, clean faces, and can be many times the measured ones, above all on diamond, SiC and nitrides. Our DFT code often warns that a k-mesh, which is shifted off Γ, lacks the crystal's symmetry. For 107 bulk crystals with that warning, the HSE06 gaps were within 0.1 eV of VASP's. Its effect on the slabs is untested.", "warnings": ["Nothing tests how far the two crystals would react in time, or whether this interface could be grown. Other faces, endings or oxygen contents can give very different values."], "caution": "Some of these results are doubtful; see the notes after them.", "substrate": {"formula": "ZnSiAs2", "space_group": "I-42d", "lattice_lengths_A": [5.592, 5.592, 10.902], "face": "(110)", "cells_in_the_ending": 1, "outer_planes_before_relaxing": "ZnSiAs₂, ZnSiAs₂ at 2.0 Å", "on_the_relaxed_bare_face": "each element's outermost atom lies at a depth of 0.0 Å for As, 0.8 Å for Zn and 0.9 Å for Si", "hse06_gap_eV": 1.69, "r2scan_rvv10_gap_without_spin_orbit_coupling_eV": 1.37, "spin_orbit_coupling_included": true, "bare_ionisation_energy_eV": 5.37, "bare_electron_affinity_eV": 3.67}, "film": {"formula": "PtSe2", "space_group": "P-3m1", "lattice_lengths_A": [3.73, 3.73, 5.346], "face": "(0001)", "cells_in_the_ending": 1, "outer_planes_before_relaxing": "Se, Pt at 1.3 Å, Se at 2.6 Å", "on_the_relaxed_bare_face": "each element's outermost atom lies at a depth of 0.0 Å for Se and 1.2 Å for Pt", "note": "The lattice lengths are the unstrained crystal's, and the bare levels the strained film's.", "bare_work_function_eV": 5.03}, "fit": "10 cells of PtSe₂(0001) on 3 of ZnSiAs₂(110), with [1-100] along [1-11], in 129.3 Å² and 234 atoms; the film is strained by +5.0% and +2.2% in the plane and −5.2% along its normal", "values": {"electron_barrier_eV": 1.15, "hole_barrier_eV": 0.54, "work_of_separation_J_per_m2": 0.27, "shortest_distance_across_A": 2.57, "interface_dipole_eV": 0.21}, "standard_errors": {"electron_barrier_eV": 0.07, "hole_barrier_eV": 0.07, "interface_dipole_eV": 0.07}, "definitions": {"electron_barrier_eV": "The substrate's conduction edge less the Fermi level.", "hole_barrier_eV": "The Fermi level less the substrate's valence edge.", "work_of_separation_J_per_m2": "The energy to part the interface into two relaxed slabs, with the film still strained.", "shortest_distance_across_A": "The shortest distance between an atom of the substrate and one of the film.", "interface_dipole_eV": "How far joining raises the film's levels against the substrate's, from where a common vacuum level puts them.", "standard_errors": "Rough allowances for tied endings, a field in a slab, charge in r²SCAN's bands or a semimetal's gap on the k-mesh. They aren't statistical, and leave out the method's own error."}, "search": ["the learned potential PET-MAD, with D3's dispersion, relaxed 32 placings, and has a work of separation of 0.28 J/m² for this one", "ZnSiAs₂ ends, before relaxing and in one cell of its face, in ZnSiAs₂, ZnSiAs₂ at 2.0 Å", "PtSe₂ ends, before relaxing and in one cell of its face, in Se, Pt at 1.3 Å, Se at 2.6 Å"], "other_endings": [], "bonding": "shortest distance across 2.57 Å (Se–Si, the film's atom first); contacts within 1.17 times their covalent radii and 0.7 Å of both atoms' shortest: Se–Si 1.5 per nm² at 2.57–2.61 Å, Se–As 0.8 per nm² at 2.75 Å", "structure": {"cell_A": [[6.734, 0.0, 0.0], [0.462, 19.204, 0.0], [0.0, 0.0, 50.4]], "symbols": "As Zn Si As As Zn Si As As Zn Si As As Zn Si As As Zn Si As As Zn Si As As Zn Si As As Zn Si As As Zn Si As As Zn Si As As Zn Si As As Zn Si As As Zn Si As As Zn Si As As Zn Si As As Zn Si As As Zn Si As As Zn Si As As Zn Si As As Zn Si As As Zn Si As As Zn Si As As Zn Si As As Zn Si As As Zn Si As As Zn Si As As Zn Si As As Zn Si As As Zn Si As As Zn Si As As Zn Si As As Zn Si As As Zn Si As As Zn Si As As Zn Si As As Zn Si As Se Pt Se Se Pt Se Se Pt Se Se Pt Se Se Pt Se Se Pt Se Se Pt Se Se Pt Se Se Pt Se Se Pt Se Se Pt Se Se Pt Se Se Pt Se Se Pt Se Se Pt Se Se Pt Se Se Pt Se Se Pt Se Se Pt Se Se Pt Se Se Pt Se Se Pt Se Se Pt Se Se Pt Se Se Pt Se Se Pt Se Se Pt Se Se Pt Se Se Pt Se Se Pt Se", "substrate_atoms": 144, "positions_from_the_learned_potential_A": [[1.37, 3.94, 6.53], [6.03, 3.01, 7.33], [4.12, 18.83, 7.35], [5.73, 0.6, 6.84], [2.27, 0.79, 8.83], [2.26, 3.27, 8.77], [0.5, 19.19, 8.86], [4.59, 4.02, 8.97], [5.69, 0.82, 10.82], [3.38, 0.01, 10.89], [5.69, 3.18, 10.88], [1.19, 3.96, 10.9], [4.56, 3.96, 12.79], [6.73, 0.0, 12.84], [2.32, 3.2, 12.84], [2.29, 0.84, 12.89], [1.25, 4.04, 14.77], [5.69, 3.2, 14.82], [3.37, 0.0, 14.82], [5.6, 0.76, 14.87], [2.23, 0.76, 16.75], [2.32, 3.2, 16.8], [6.73, 0.0, 16.8], [4.61, 4.04, 16.85], [5.66, 0.84, 18.73], [3.37, 0.0, 18.78], [5.69, 3.2, 18.78], [1.19, 3.96, 18.83], [4.56, 3.96, 20.7], [6.73, 0.0, 20.75], [2.32, 3.2, 20.75], [2.29, 0.84, 20.8], [1.25, 4.04, 22.68], [5.69, 3.2, 22.73], [3.37, 0.0, 22.73], [5.6, 0.76, 22.78], [2.23, 0.77, 24.68], [2.34, 3.22, 24.73], [7.19, 19.2, 24.7], [4.65, 4.03, 24.74], [5.65, 0.86, 26.62], [3.36, 0.07, 26.76], [5.73, 3.23, 26.7], [1.26, 3.98, 26.82], [4.77, 3.9, 28.71], [0.68, 19.02, 28.36], [2.52, 3.23, 28.73], [2.32, 0.89, 28.87], [6.01, 10.34, 6.53], [3.94, 9.41, 7.33], [1.56, 6.02, 7.35], [3.63, 7.0, 6.84], [0.18, 7.2, 8.83], [6.91, 9.67, 8.77], [4.68, 6.39, 8.86], [2.5, 10.42, 8.97], [3.59, 7.22, 10.82], [1.29, 6.41, 10.89], [3.59, 9.58, 10.88], [5.83, 10.36, 10.9], [2.47, 10.36, 12.79], [4.64, 6.4, 12.84], [6.96, 9.6, 12.84], [0.2, 7.24, 12.89], [5.89, 10.44, 14.77], [3.6, 9.6, 14.82], [1.28, 6.4, 14.82], [3.51, 7.16, 14.87], [6.88, 7.16, 16.75], [6.96, 9.6, 16.8], [4.64, 6.4, 16.8], [2.52, 10.44, 16.85], [3.57, 7.24, 18.73], [1.28, 6.4, 18.78], [3.6, 9.6, 18.78], [5.83, 10.36, 18.83], [2.47, 10.36, 20.7], [4.64, 6.4, 20.75], [6.96, 9.6, 20.75], [0.2, 7.24, 20.8], [5.89, 10.44, 22.68], [3.6, 9.6, 22.73], [1.28, 6.4, 22.73], [3.51, 7.16, 22.78], [6.87, 7.18, 24.66], [6.94, 9.63, 24.75], [4.65, 6.39, 24.69], [2.51, 10.42, 24.73], [3.54, 7.23, 26.59], [1.24, 6.41, 26.7], [3.57, 9.59, 26.67], [5.81, 10.41, 26.82], [2.56, 10.21, 28.69], [5.0, 6.3, 28.26], [0.3, 9.46, 28.64], [0.4, 7.2, 28.85], [3.92, 16.74, 6.53], [1.85, 15.82, 7.33], [6.21, 12.43, 7.35], [1.54, 13.4, 6.84], [4.82, 13.6, 8.83], [4.82, 16.07, 8.77], [2.59, 12.79, 8.86], [0.41, 16.83, 8.97], [1.5, 13.62, 10.82], [5.94, 12.81, 10.89], [1.5, 15.99, 10.88], [3.74, 16.76, 10.9], [7.11, 16.76, 12.79], [2.55, 12.8, 12.84], [4.87, 16.0, 12.84], [4.85, 13.64, 12.89], [3.8, 16.84, 14.77], [1.51, 16.0, 14.82], [5.92, 12.8, 14.82], [1.42, 13.56, 14.87], [4.79, 13.56, 16.75], [4.87, 16.0, 16.8], [2.55, 12.8, 16.8], [0.43, 16.84, 16.85], [1.48, 13.64, 18.73], [5.92, 12.8, 18.78], [1.51, 16.0, 18.78], [3.74, 16.76, 18.83], [7.11, 16.76, 20.7], [2.55, 12.8, 20.75], [4.87, 16.0, 20.75], [4.85, 13.64, 20.8], [3.8, 16.84, 22.68], [1.51, 16.0, 22.73], [5.92, 12.8, 22.73], [1.42, 13.56, 22.78], [4.78, 13.57, 24.66], [4.89, 16.01, 24.67], [2.55, 12.78, 24.69], [0.45, 16.83, 24.73], [1.43, 13.63, 26.59], [5.84, 12.85, 26.75], [1.53, 15.98, 26.65], [3.75, 16.83, 26.69], [0.51, 16.59, 28.69], [2.76, 12.59, 28.32], [5.13, 15.69, 28.16], [4.85, 13.61, 28.91], [0.68, 15.69, 43.87], [1.85, 17.6, 42.64], [6.34, 17.59, 41.42], [0.7, 15.62, 38.8], [1.88, 17.53, 37.57], [6.37, 17.53, 36.33], [0.68, 15.5, 33.95], [1.86, 17.44, 32.7], [6.36, 17.46, 31.51], [0.58, 11.85, 43.87], [1.76, 13.76, 42.64], [6.25, 13.75, 41.42], [0.61, 11.78, 38.8], [1.78, 13.69, 37.57], [6.28, 13.68, 36.33], [0.65, 11.64, 33.75], [1.83, 13.63, 32.7], [6.38, 13.68, 31.41], [4.0, 13.77, 43.87], [5.17, 15.68, 42.64], [2.93, 15.67, 41.42], [4.02, 13.7, 38.8], [5.2, 15.61, 37.57], [2.96, 15.61, 36.33], [4.12, 13.59, 33.88], [5.21, 15.54, 32.69], [2.97, 15.55, 31.47], [0.49, 8.01, 43.87], [1.66, 9.92, 42.64], [6.16, 9.91, 41.42], [0.52, 7.94, 38.8], [1.69, 9.85, 37.57], [6.18, 9.84, 36.33], [0.56, 7.89, 33.66], [1.75, 9.78, 32.42], [6.26, 9.82, 31.11], [3.9, 9.93, 43.87], [5.08, 11.84, 42.64], [2.84, 11.83, 41.42], [3.93, 9.86, 38.8], [5.1, 11.77, 37.57], [2.86, 11.76, 36.33], [3.98, 9.77, 33.65], [5.16, 11.74, 32.5], [2.89, 11.81, 31.36], [0.4, 4.17, 43.87], [1.57, 6.08, 42.64], [6.07, 6.07, 41.42], [0.42, 4.1, 38.8], [1.6, 6.01, 37.57], [6.09, 6.0, 36.33], [0.43, 4.04, 33.77], [1.6, 5.93, 32.47], [6.1, 5.85, 31.29], [3.81, 6.09, 43.87], [4.99, 8.0, 42.64], [2.75, 7.99, 41.42], [3.84, 6.02, 38.8], [5.01, 7.93, 37.57], [2.77, 7.92, 36.33], [3.86, 5.95, 33.68], [5.04, 7.83, 32.42], [2.81, 7.79, 31.2], [0.31, 0.33, 43.87], [1.48, 2.23, 42.64], [5.97, 2.22, 41.42], [0.33, 0.26, 38.8], [1.51, 2.17, 37.57], [6.0, 2.16, 36.33], [0.37, 0.21, 33.88], [1.49, 2.07, 32.57], [6.0, 2.02, 31.35], [3.72, 2.25, 43.87], [4.89, 4.15, 42.64], [2.65, 4.14, 41.42], [3.74, 2.18, 38.8], [4.92, 4.09, 37.57], [2.68, 4.08, 36.33], [3.71, 2.11, 33.84], [4.94, 3.98, 32.54], [2.6, 3.92, 31.23], [4.09, 17.61, 43.87], [4.8, 0.31, 42.64], [2.56, 0.3, 41.42], [4.11, 17.54, 38.8], [4.83, 0.25, 37.57], [2.59, 0.24, 36.33], [4.1, 17.49, 33.89], [4.84, 0.18, 32.67], [2.62, 0.14, 31.38]], "relaxed_positions_A": [[1.37, 3.94, 6.53], [6.03, 3.01, 7.33], [4.12, 18.83, 7.35], [5.73, 0.6, 6.84], [2.27, 0.79, 8.83], [2.26, 3.27, 8.77], [0.5, 19.19, 8.86], [4.59, 4.02, 8.97], [5.69, 0.82, 10.82], [3.38, 0.01, 10.89], [5.69, 3.18, 10.88], [1.19, 3.96, 10.9], [4.56, 3.96, 12.79], [6.73, 0.0, 12.84], [2.32, 3.2, 12.84], [2.29, 0.84, 12.89], [1.25, 4.04, 14.77], [5.69, 3.2, 14.82], [3.37, 0.0, 14.82], [5.6, 0.76, 14.87], [2.23, 0.76, 16.75], [2.32, 3.2, 16.8], [6.73, 0.0, 16.8], [4.61, 4.04, 16.85], [5.66, 0.84, 18.73], [3.37, 0.0, 18.78], [5.69, 3.2, 18.78], [1.19, 3.96, 18.83], [4.56, 3.96, 20.7], [6.73, 0.0, 20.75], [2.32, 3.2, 20.75], [2.29, 0.84, 20.8], [1.25, 4.04, 22.68], [5.69, 3.2, 22.73], [3.37, 0.0, 22.73], [5.6, 0.76, 22.78], [2.23, 0.79, 24.66], [2.35, 3.24, 24.75], [7.2, 19.2, 24.7], [4.66, 4.04, 24.75], [5.66, 0.86, 26.62], [3.34, 0.11, 26.74], [5.76, 3.23, 26.7], [1.26, 4.01, 26.83], [4.78, 3.88, 28.71], [0.73, 19.01, 28.32], [2.53, 3.18, 28.69], [2.36, 0.87, 28.87], [6.01, 10.34, 6.53], [3.94, 9.41, 7.33], [1.56, 6.02, 7.35], [3.63, 7.0, 6.84], [0.18, 7.2, 8.83], [6.91, 9.67, 8.77], [4.68, 6.39, 8.86], [2.5, 10.42, 8.97], [3.59, 7.22, 10.82], [1.29, 6.41, 10.89], [3.59, 9.58, 10.88], [5.83, 10.36, 10.9], [2.47, 10.36, 12.79], [4.64, 6.4, 12.84], [6.96, 9.6, 12.84], [0.2, 7.24, 12.89], [5.89, 10.44, 14.77], [3.6, 9.6, 14.82], [1.28, 6.4, 14.82], [3.51, 7.16, 14.87], [6.88, 7.16, 16.75], [6.96, 9.6, 16.8], [4.64, 6.4, 16.8], [2.52, 10.44, 16.85], [3.57, 7.24, 18.73], [1.28, 6.4, 18.78], [3.6, 9.6, 18.78], [5.83, 10.36, 18.83], [2.47, 10.36, 20.7], [4.64, 6.4, 20.75], [6.96, 9.6, 20.75], [0.2, 7.24, 20.8], [5.89, 10.44, 22.68], [3.6, 9.6, 22.73], [1.28, 6.4, 22.73], [3.51, 7.16, 22.78], [6.87, 7.18, 24.66], [6.94, 9.64, 24.76], [4.65, 6.39, 24.69], [2.52, 10.42, 24.74], [3.54, 7.24, 26.59], [1.23, 6.44, 26.72], [3.58, 9.6, 26.69], [5.81, 10.41, 26.84], [2.55, 10.23, 28.7], [5.0, 6.29, 28.24], [0.3, 9.48, 28.65], [0.39, 7.2, 28.88], [3.92, 16.74, 6.53], [1.85, 15.82, 7.33], [6.21, 12.43, 7.35], [1.54, 13.4, 6.84], [4.82, 13.6, 8.83], [4.82, 16.07, 8.77], [2.59, 12.79, 8.86], [0.41, 16.83, 8.97], [1.5, 13.62, 10.82], [5.94, 12.81, 10.89], [1.5, 15.99, 10.88], [3.74, 16.76, 10.9], [7.11, 16.76, 12.79], [2.55, 12.8, 12.84], [4.87, 16.0, 12.84], [4.85, 13.64, 12.89], [3.8, 16.84, 14.77], [1.51, 16.0, 14.82], [5.92, 12.8, 14.82], [1.42, 13.56, 14.87], [4.79, 13.56, 16.75], [4.87, 16.0, 16.8], [2.55, 12.8, 16.8], [0.43, 16.84, 16.85], [1.48, 13.64, 18.73], [5.92, 12.8, 18.78], [1.51, 16.0, 18.78], [3.74, 16.76, 18.83], [7.11, 16.76, 20.7], [2.55, 12.8, 20.75], [4.87, 16.0, 20.75], [4.85, 13.64, 20.8], [3.8, 16.84, 22.68], [1.51, 16.0, 22.73], [5.92, 12.8, 22.73], [1.42, 13.56, 22.78], [4.77, 13.57, 24.66], [4.9, 16.01, 24.68], [2.54, 12.78, 24.68], [0.45, 16.85, 24.73], [1.43, 13.63, 26.57], [5.84, 12.86, 26.75], [1.54, 15.98, 26.64], [3.74, 16.85, 26.71], [0.51, 16.57, 28.68], [2.78, 12.62, 28.27], [5.14, 15.69, 28.12], [4.87, 13.61, 28.91], [0.68, 15.63, 43.82], [1.85, 17.53, 42.59], [6.35, 17.52, 41.37], [0.7, 15.56, 38.75], [1.88, 17.47, 37.52], [6.37, 17.46, 36.29], [0.69, 15.45, 34.03], [1.87, 17.4, 32.78], [6.36, 17.42, 31.56], [0.58, 11.78, 43.82], [1.76, 13.69, 42.59], [6.25, 13.68, 41.37], [0.61, 11.72, 38.75], [1.79, 13.63, 37.52], [6.28, 13.62, 36.29], [0.67, 11.6, 33.78], [1.84, 13.6, 32.75], [6.39, 13.66, 31.47], [4.0, 13.71, 43.82], [5.17, 15.61, 42.59], [2.93, 15.6, 41.37], [4.02, 13.64, 38.75], [5.2, 15.55, 37.52], [2.96, 15.54, 36.29], [4.12, 13.55, 33.94], [5.21, 15.51, 32.76], [2.97, 15.52, 31.51], [0.49, 7.94, 43.82], [1.67, 9.85, 42.59], [6.16, 9.84, 41.37], [0.52, 7.88, 38.75], [1.69, 9.79, 37.52], [6.19, 9.78, 36.29], [0.58, 7.84, 33.64], [1.77, 9.76, 32.42], [6.28, 9.81, 31.09], [3.91, 9.86, 43.82], [5.08, 11.77, 42.59], [2.84, 11.76, 41.37], [3.93, 9.8, 38.75], [5.11, 11.71, 37.52], [2.86, 11.7, 36.29], [3.99, 9.72, 33.64], [5.17, 11.72, 32.54], [2.92, 11.8, 31.38], [0.4, 4.1, 43.82], [1.57, 6.01, 42.59], [6.07, 6.0, 41.37], [0.43, 4.04, 38.75], [1.6, 5.95, 37.52], [6.09, 5.94, 36.29], [0.43, 4.01, 33.77], [1.61, 5.89, 32.46], [6.12, 5.8, 31.27], [3.81, 6.02, 43.82], [4.99, 7.93, 42.59], [2.75, 7.92, 41.37], [3.84, 5.96, 38.75], [5.01, 7.87, 37.52], [2.77, 7.86, 36.29], [3.86, 5.92, 33.67], [5.05, 7.79, 32.4], [2.81, 7.76, 31.16], [0.31, 0.26, 43.82], [1.48, 2.17, 42.59], [5.98, 2.16, 41.37], [0.33, 0.2, 38.75], [1.51, 2.11, 37.52], [6.0, 2.1, 36.29], [0.38, 0.18, 33.95], [1.49, 2.02, 32.62], [6.0, 1.97, 31.39], [3.72, 2.18, 43.82], [4.9, 4.09, 42.59], [2.66, 4.08, 41.37], [3.75, 2.12, 38.75], [4.92, 4.03, 37.52], [2.68, 4.02, 36.29], [3.72, 2.09, 33.88], [4.95, 3.94, 32.56], [2.58, 3.85, 31.21], [4.09, 17.55, 43.82], [4.8, 0.25, 42.59], [2.56, 0.24, 41.37], [4.12, 17.48, 38.75], [4.83, 0.19, 37.52], [2.59, 0.18, 36.29], [4.11, 17.45, 33.97], [4.84, 0.14, 32.75], [2.63, 0.05, 31.48]], "largest_force_eV_per_A": 0.028}, "notes_on_the_results": {"warnings": ["PtSe₂ has few states at its Fermi level, which its faces, strain or doping can therefore move, and it's calculated without spin–orbit coupling. On this k-mesh its slab shows a gap of 0.14 eV, within which that level is unsure, and the standard errors allow half of it.", "The calculated cell of PtSe₂ differs in shape from its measured one by over 5%, so the fit and the strains may not be the real crystal's."]}, "run_times": ["structure search with the learned potential PET-MAD and D3 (234 atoms): 364 s on 16 vCPUs (AMD EPYC).", "r²SCAN+rVV10 potentials and edges of a bulk crystal in our DFT code (8 atoms): 8 s on 16 vCPUs (AMD EPYC).", "HSE06 band edges of a bulk crystal in our DFT code (8 atoms): 18 s on 16 vCPUs (Intel Xeon).", "r²SCAN+rVV10 relaxation of a slab in our DFT code, 3 runs (90 to 234 atoms): 54 to 1,316 s each on 16 vCPUs (AMD EPYC).", "r²SCAN+rVV10 single point of a slab in our DFT code (234 atoms): 574 s on 60 vCPUs (AMD EPYC).", "r²SCAN+rVV10 single point of a slab in our DFT code, 2 runs (90 to 144 atoms): 291 to 423 s each on 16 vCPUs (Intel Xeon)."]}